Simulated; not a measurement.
{"formula": "TeO2", "space_group": "P4_12_12", "property": "a dopant's or impurity's charge states, levels and formation energy", "of": {"defect": "Ga on Te's site"}, "series": ["Guests on Te's site in TeO2 (P4_12_12)", "Ga on Te's site in different crystals"], "results": {"r²SCAN": {"method": {"name": "r²SCAN supercell at one k-point, searched from several starting structures in PBEsol, corrected for its size, and set against HSE06's band edges, with the energies of the states that are stable or nearly so from a larger supercell of 96 atoms", "program": "VASP 6.6.1 for the supercells and the alignment of the band edges, and our DFT code for the host's permittivities, gap in HSE06 and competing phases, with our own scripts for the search, the relaxations and the size correction", "known_error": "As it's run here, against 16 measured levels of s and p elements on a site (12 in Si or Ge), this method was 0.09 eV off on average, or 7% of the gap (34% at worst), where guessing mid-gap is 31% off. That passed our mark. It gave no value for 2 more. The tests of the method as it's run here weren't blind: the calculation, and our rules for which values count, were refined after results on those cases had been seen, though nothing was fitted to them. Formation energies were checked only for 8 interstitial 3d metals in Si, and were 0.43 eV (16%) from measured ones on average, and mostly too low.", "formation_energies": "They are VASP's, all lowered by 0.12 eV, which is our DFT code's difference from it on single points at a charge of −1, each with its own elements. That is because VASP's PAW files here are lighter."}, "values": {"host_band_gap_in_HSE06_eV": 4.17, "stable_charges": [-1, -3], "further_charges_may_be_stable": true, "transition_levels": [{"charges": "-1/-3", "above_valence_band_eV": 3.76, "below_conduction_band_eV": 0.4}], "formation_energy_with_fermi_level_at_valence_band_top_eV": {"-1": 0.61, "-2": 4.62, "-3": 8.14}, "formation_energy_with_fermi_level_in_mid_gap_eV": -1.47, "growth_for_these_energies": {"chemical_potentials_from_elements_at_0_K_eV": {"Ga": 0.0, "Te": 0.0}}, "capture_of_a_carrier": {"charge_before": -3, "captures": "hole", "zero_phonon_line_eV": 3.52, "relaxation_energy_eV": 1.18, "mean_phonon_energy_meV": 43, "huang_rhys_factor": null, "classical_barrier_to_nonradiative_capture_eV": 1.15, "emission_peak_if_radiative_eV": 2.34, "emission_width_at_300_K_eV": 0.64}}, "bader_charges": {"method": "Bader's partition of r²SCAN's density in our DFT code, on VASP's structures and spins, in units of e. They are usually much smaller than formal charges.", "by_the_cell's_charge": {"−1": {"guest": 1.98, "atom_that_it_replaces": 2.48, "nearest_neighbours": [{"element": "O", "count": 4, "mean_charge": -1.27, "in_the_perfect_crystal": -1.24}]}, "−3": {"guest": 1.94, "atom_that_it_replaces": 2.48, "nearest_neighbours": [{"element": "O", "count": 4, "mean_charge": -1.28, "in_the_perfect_crystal": -1.24}]}}}, "second_code": {"method": "Our DFT code repeated the stable states in r²SCAN as single points on VASP's structures and spins, with its own PAW files and its own energies of the elements. It then searched each for a lower electronic state, with the spin free and the atoms held. The structures, the band edges, any change in a larger supercell and any hydrogen-like estimate are taken from the first calculation, so those aren't checked.", "levels_above_valence_band": {"(−1/−3)": {"VASP_eV": 3.76, "dft_eV": 3.75, "difference_as_percent_of_the_gap": -0.3}}, "formation_energy_from_the_elements_in_mid_gap": {"VASP_eV": -1.35, "dft_eV": -1.47, "difference_as_percent": -8.9}, "search_by_charge": {"−1": "It found no state more than 0.05 eV lower.", "−3": "It found no state more than 0.05 eV lower."}}}, "HSE06": {"method": {"name": "HSE06 supercell at one k-point, with the atoms relaxed from where r²SCAN left them after a search in PBEsol, and corrected for its size, with r²SCAN's changes of energy in a larger supercell of 96 atoms", "program": "Our DFT code, after the semilocal runs in VASP 6.6.1, with our own scripts for the search, the relaxations and the size correction", "known_error": "As it's run here, against 18 measured levels of s and p elements on a site (13 in Si or Ge), this method was 0.08 eV off on average, or 9% of the gap (36% at worst), and mostly too high, where guessing mid-gap is 32% off. That passed our mark. The tests of the method as it's run here weren't blind: the calculation, and our rules for which values count, were refined after results on those cases had been seen, though nothing was fitted to them."}, "values": {"host_band_gap_eV": 4.2, "stable_charges": null, "transition_levels": [{"charges": "0/-1", "above_valence_band_eV": null, "below_conduction_band_eV": null}, {"charges": "-1/-3", "above_valence_band_eV": 3.67, "below_conduction_band_eV": 0.53}]}}, "DD-RSH-CAM": {"method": {"name": "DD-RSH-CAM supercell at one k-point, with the atoms relaxed from where r²SCAN left them after a search in PBEsol, and corrected for its size, with r²SCAN's changes of energy in a larger supercell of 96 atoms", "program": "Our DFT code, after the semilocal runs in VASP 6.6.1, with our own scripts for the search, the relaxations and the size correction", "known_error": "As it's run here, against 16 measured levels of s and p elements on a site (13 in Si or Ge), this method was 0.10 eV off on average, or 10% of the gap (42% at worst), and mostly too high, where guessing mid-gap is 31% off. That passed our mark. It gave no value for 2 more. The tests of the method as it's run here weren't blind: the calculation, and our rules for which values count, were refined after results on those cases had been seen, though nothing was fitted to them."}, "values": {"host_band_gap_eV": 4.97, "stable_charges": null, "transition_levels": [{"charges": "0/-1", "above_valence_band_eV": null, "below_conduction_band_eV": null}, {"charges": "-1/-3", "above_valence_band_eV": 4.05, "below_conduction_band_eV": 0.92}]}}}, "agreement": "This defect has no settled list of stable charges in HSE06 or DD-RSH-CAM, so the functionals aren't compared on those, or on whether it has donor or acceptor levels. The one level that can be compared is (−1/−3): r²SCAN, HSE06 and DD-RSH-CAM put it 90%, 87% and 81% of the way up their gaps, and differ by 9% of the gap. Levels that aren't settled in HSE06 and DD-RSH-CAM are left out of this comparison, and may differ more. These results aren't independent: the hybrids start from r²SCAN's structures and spins, or from each other's, and try no other charge, and r²SCAN takes HSE06's band edges.", "formation_energy_from_the_elements_in_mid_gap": {"about": "The guest comes from its element at 0 K, and any atom that it replaces returns to its own, so no compound limits their chemical potentials. The Fermi level is in the middle of HSE06's gap, and each method has its own lowest charge there. The elements have r²SCAN's structures and magnetic orders in each method, but for weak moments and moves worth under 0.05 eV, and any change that r²SCAN found in a larger supercell is added in each. Unless it's noted otherwise, the r²SCAN and rev-vdW-DF2 values are VASP's, shifted by our DFT code's difference from it on single points in r²SCAN. The HSE06 value comes from the same code and supercells as its levels, with no dispersion forces. The rev-vdW-DF2 value comes from single points in VASP on r²SCAN's structures and spins, at each charge within 0.5 eV of the lowest in r²SCAN. HSE06's and rev-vdW-DF2's formation energies haven't been checked against measurements.", "r²SCAN": {"program": "VASP, shifted towards our DFT code", "charge": -1, "energy_eV": -1.47}, "HSE06": {"program": "our DFT code", "charge": -1, "energy_eV": -1.68, "by_charge_with_fermi_level_at_valence_band_top_eV": {"−1": 0.42, "−3": 7.76}}, "rev-vdW-DF2": {"program": "VASP, shifted towards our DFT code", "charge": -1, "energy_eV": -1.25}, "agreement": {"on_the_sign": "they agree", "spread_eV": 0.43, "spread_as_percent_of_the_mean_size": 29}}, "explaining_quantities": {"about": "These are for the first supercell, and the charges that came out stable, except those whose energy is only an estimate. Each functional relaxes from the last one's structure, and stops once it's predicted to gain under 8 meV more (16 in r²SCAN, after its first step), so distances may be a few hundredths of an Å off its own minimum, or still the last one's. One k-point can split bonds that should be equal, by as much as 6% for a soft centre in a narrow gap, and so a splitting of that size doesn't show a real distortion. A guest's move off its site may be false too. Orbitals are Kohn–Sham ones at the supercell's one k-point, which misses the band edges, and count from that functional's own valence-band top with no correction for the cell's charge, so they aren't transition levels. The nearest atoms needn't all be bonded.", "host_band_edges_on_r²SCAN's_structure_with_the_mean_potentials_aligned": {"r²SCAN": {"valence_band_top_eV": 0.0, "conduction_band_bottom_eV": 3.41}, "HSE06": {"valence_band_top_eV": -0.56, "conduction_band_bottom_eV": 3.61}}, "host_static_permittivity_in_r²SCAN_principal_values": [19.5, 19.5, 24.2], "r²SCAN": {"moments_and_shares": "within VASP's atomic spheres", "nearest_atoms_of_the_replaced_atom_Å": {"O": [1.88, 1.88, 2.12, 2.12]}, "by_charge": {"-1": {"nearest_atoms_Å": {"O": [1.82, 1.82, 1.93, 1.93]}, "guest_off_its_site_Å": 0.51, "largest_move_of_a_host_atom_Å": 0.34, "the_cell's_moment_μB": 0, "highest_filled_orbital": {"eV": -0.01, "percent_on_the_guest": 1}, "lowest_empty_orbital": {"eV": 3.47, "percent_on_the_guest": 3}}, "-3": {"nearest_atoms_Å": {"O": [1.8, 1.85, 1.85, 1.87]}, "guest_off_its_site_Å": 0.5, "largest_move_of_a_host_atom_Å": 1.49, "the_cell's_moment_μB": 0, "highest_filled_orbital": {"eV": 1.69, "percent_on_the_guest": 2}, "lowest_empty_orbital": {"eV": 3.33, "percent_on_the_guest": 0}}}}, "HSE06": {"moments_and_shares": "Hirshfeld's and Voronoi's, in our DFT code", "nearest_atoms_of_the_replaced_atom_Å": {"O": [1.87, 1.87, 2.11, 2.11]}, "by_charge": {"-1": {"is_settled": false, "nearest_atoms_Å": {"O": [1.81, 1.81, 1.92, 1.92]}, "guest_off_its_site_Å": 0.5, "largest_move_of_a_host_atom_Å": 0.35, "the_cell's_moment_μB": 0, "highest_filled_orbital": {"eV": -0.07, "percent_on_the_guest": 0}, "lowest_empty_orbital": {"eV": 4.29, "percent_on_the_guest": 1}}, "-3": {"is_settled": false, "nearest_atoms_Å": {"O": [1.8, 1.84, 1.84, 1.85]}, "guest_off_its_site_Å": 0.53, "largest_move_of_a_host_atom_Å": 1.5, "the_cell's_moment_μB": 0, "highest_filled_orbital": {"eV": 1.76, "percent_on_the_guest": 2}, "lowest_empty_orbital": {"eV": 4.18, "percent_on_the_guest": 0}}}}, "DD-RSH-CAM": {"moments_and_shares": "Hirshfeld's and Voronoi's, in our DFT code", "nearest_atoms_of_the_replaced_atom_Å": {"O": [1.85, 1.85, 2.09, 2.09]}, "by_charge": {"-1": {"is_settled": false, "nearest_atoms_Å": {"O": [1.8, 1.8, 1.89, 1.89]}, "guest_off_its_site_Å": 0.46, "largest_move_of_a_host_atom_Å": 0.38, "the_cell's_moment_μB": 0, "highest_filled_orbital": {"eV": -0.16, "percent_on_the_guest": 0}, "lowest_empty_orbital": {"eV": 5.06, "percent_on_the_guest": 2}}, "-3": {"is_settled": false, "nearest_atoms_Å": {"O": [1.79, 1.81, 1.82, 1.83]}, "guest_off_its_site_Å": 0.59, "largest_move_of_a_host_atom_Å": 1.59, "the_cell's_moment_μB": 0, "highest_filled_orbital": {"eV": 1.76, "percent_on_the_guest": 2}, "lowest_empty_orbital": {"eV": 5.02, "percent_on_the_guest": 0}}}}}, "structure": {"host": {"relaxed_in": "r²SCAN", "relaxed_by": "our DFT code", "cell": {"a": 4.844, "c": 7.703}, "sites": [["Te", "4a", 0.0299, 0.0299, 0], ["O", "8b", 0.1388, 0.2619, 0.1841]], "starting_structure": "a measured one from the Crystallography Open Database"}, "defect_in_r²SCAN": {"supercell_vectors_Å": [[-9.689, 0.0, 0.0], [0.0, -9.689, 0.0], [-4.844, -4.844, 7.703]], "the_16_nearest_atoms_from_the_guest_by_charge_Å": {"-1": [["O", 0.23, 0.83, 1.6], ["O", 0.82, 0.22, -1.61], ["O", 0.89, -1.65, 0.47], ["O", -1.65, 0.89, -0.47], ["O", -1.82, -1.14, 2.46], ["O", -1.14, -1.84, -2.49], ["Te", 1.74, 2.03, 1.96], ["Te", 2.03, 1.73, -1.97], ["O", 3.16, 1.18, -0.54], ["O", 1.19, 3.16, 0.53], ["Te", 1.63, -2.72, 1.83], ["Te", -2.72, 1.62, -1.84], ["Te", -0.64, -0.64, 3.85], ["Te", -0.63, -0.65, -3.86], ["O", -3.61, -1.66, 0.49], ["O", -1.66, -3.62, -0.5]], "-3": [["O", 0.06, -1.75, 0.43], ["O", -1.53, 0.96, -0.41], ["O", 1.09, 0.21, -1.48], ["O", 0.33, 0.93, 1.59], ["Te", 1.8, -1.92, 1.42], ["O", -1.62, -1.08, 2.59], ["O", -0.88, -1.98, -2.42], ["Te", 2.0, 1.85, 1.98], ["Te", 2.34, 1.63, -1.93], ["O", 1.61, 3.03, 0.55], ["Te", -2.48, 1.6, -1.88], ["O", -0.72, 2.78, -2.28], ["O", 3.49, 1.09, -0.5], ["O", -3.32, -1.74, 0.6], ["O", -2.0, 0.42, -3.25], ["O", 0.93, -2.03, 3.18]]}}}, "notes": {"on all the methods": ["Charges from −1 to −3 were calculated, in a supercell of 48 atoms whose images lie 9.7 Å apart. There, at one mean-value k-point, away from Γ, VASP relaxed 41 defect structures with PBEsol, and then, with r²SCAN, the best at each charge that the defect held. A relaxation stops, often at its first step in the second functional, once it is predicted to gain under 4 meV more in the first or 8 meV in the second (16 after its first step), and that gain is counted. One that runs out of steps may have up to 50 meV left. The size correction (after Kumagai and Oba) uses a static permittivity of 19 to 24 by axis. Of the structures in PBEsol, 28 began from random distortions, at charges of −1, −2 and −3, and three of these came to no usable end. Where PBEsol left other forms near the best there, the lowest few were relaxed in r²SCAN too. Last, one in PBEsol began from the best structure of a nearby charge. That stage, with its finds carried to nearby charges, lowered the first supercell's own state by 0.53 eV at −3.", "No sure result came of the search for a distortion that traps a hole at a charge of −3, so a lower state at a charge of −2 may have been missed.", "Only the nearest neighbours are listed, so longer bonds may be left out.", "Every value leaves out spin–orbit coupling, which in r²SCAN narrows the host's gap by 0.09 eV (3%).", "The host was relaxed with its symmetry kept. On a coarser k-mesh that both codes took, VASP's gap with the supercell's PAW files differs from our DFT code's in HSE06 by +0.014 eV (+0.3%), and in DD-RSH-CAM by −0.061 eV (−1.2%). The conduction-band bottom is set by our DFT code's gap, so depths below it from VASP's cells would change by as much against VASP's own.", "DD-RSH-CAM's share of exact exchange comes from the electronic permittivity in r²SCAN, and wasn't made self-consistent. Fitted to the screening in the random-phase approximation on r²SCAN's bands, its inverse range is 1.34 Å⁻¹.", "The search can still miss a lower structure. In 91 settled defects of a random sample, twelve further random starting structures at each charge that they held lowered the least energy at some Fermi level by over 0.1 eV in 11, in r²SCAN's first supercell. The median of those falls was 0.4 eV (17% of the gap), and the largest 1.9 eV. Counting unstable charges too, 27 of 424 states fell by over 0.1 eV. This record's values include no such further random structures.", "To scale any error here, 0.1 eV is 2.4% of this crystal's gap in HSE06. The tests and other runs of ours that the methods' notes cite mostly used earlier builds of the programs."], "on r²SCAN": ["Aligned by the mean electrostatic potential, HSE06's valence-band top lies 0.56 eV below r²SCAN's, and its conduction-band bottom 0.20 eV above r²SCAN's, whose gap is 3.41 eV with the supercell's settings. Unless it is said below, a deep level stays put while those edges move, so its depth changes by that edge's shift.", "With r²SCAN, VASP also relaxed the states that are stable or nearly so in a larger supercell, of 96 atoms whose images lie 12.4 Å apart, and corrected them likewise. That changed their energies by −0.01 eV at −1, +0.15 eV at −2 and +0.49 eV at −3. The results include those changes, while the structures are the first cell's. Any other charge takes the change of the nearest one that was repeated. Counting from the valence-band top, the first cell alone gave (0/−1) not settled; (−1/−3) at 3.51 eV. A still larger cell might move (−1/−3) by up to as much again, either way.", "The level (−1/−3) takes more than one electron at once (negative U), and there the charge −2 lies 0.24 eV higher. It isn't known whether the defect can turn positive.", "At a charge of −3, it has 4 O at 1.80 to 1.87 Å, where Te had 4 O at 1.88 to 2.13 Å, and lies 0.5 Å off the site, and one O atom has moved 1.5 Å off its site. At a charge of −1, it has 4 O at 1.82 to 1.93 Å, where Te had 4 O at 1.88 to 2.13 Å, and lies 0.5 Å off the site.", "At a charge of −3 the defect can capture a hole from the valence-band top, which frees 3.52 eV. The atoms then move, by 15.7 amu^½ Å in mass-weighted distance, and give 1.18 eV to phonons, so the emission peaks at 2.34 eV. That relaxation includes its change of +0.15 eV from the first supercell to the larger one in r²SCAN, since that cell changed the two charges' energies unequally. Of the first supercell's 1.03 eV, 0.25 eV is the correction for the cell's size, mostly for the ions' polarisation beyond it. The motion and its forces are only those within the cell. By the forces that set off that motion, the phonons' mean energy is 43 meV. That makes the band 0.53 eV wide at half its height in the cold, and 0.64 eV at 300 K. The two states' parabolas cross 1.2 eV up, which is the classical barrier to capture without light. Any error in HSE06's gap passes into these energies. This capture is at the level (−2/−3), 3.52 eV above the valence-band top and 0.64 eV below the conduction-band bottom. That isn't among the levels above, since the state at a charge of −2 misses being stable by 0.24 eV where it comes nearest. In that state, with one unpaired electron and 55% of the atoms' spin on one Ga, it has 4 O at 1.91 to 2.09 Å, where Te had 4 O at 1.88 to 2.13 Å. Stiff modes rule the phonons' mean energy, and far softer ones the atoms' motion, so that Huang–Rhys factor can't be trusted. The hole is taken from its band's edge, though by this method it first traps itself in this crystal, by 0.35 eV, which would lower the zero-phonon line by as much. In our tests of an earlier version of this method in GaN, emission peaks were 0.15 to 0.9 eV too low, or 4 to 26% of its gap.", "These further numbers aren't settled. At a charge of −2 the search for a trapped hole found one that is bound by 2.81 eV, but its level reached the gap's other edge, where this method can't follow it. With a calculated band mass of 2.3 free-electron masses, a hydrogen-like model would bind the hole at a charge of 0 by roughly 0.072 eV.", "No charge more positive than −1 was calculated. The defect may rearrange again to take more carriers, so which of those are stable isn't known.", "These numbers aren't settled, and are only for information. With the Fermi level at the valence-band top, the formation energy came out at 0.54 eV or less at a charge of 0. A bound isn't a run's energy, but that of the next charge with a weakly bound carrier added.", "By this method, the last electron at a charge of −3 is bound hardly more deeply, if at all, than one that traps itself in the perfect crystal, which gains 0.48 eV with its self-interaction avoided. So it may belong or pass to the host, and that charge may not be stable. HSE06 often makes so wide a gap too narrow, by a few tenths of an eV or, in the widest, by over 2 eV, so levels may lie further from one edge or both than is given, and one just inside the true gap may be missed. The edges' error also passes into the formation energies of charged states, and of those with a shallow or localised carrier.", "The formation energies count from the elements at 0 K, and not from a real growth, since a compound that limits that is held out so that predictions can be checked on it. So they don't tell how readily the defect forms, and may be below zero.", "Between the charges −1 and −3 this Ga's Bader charge changes by only 0.04 e, so the carriers that make that difference probably lie mostly on the host's atoms."], "on HSE06": ["Our DFT code then relaxed the perfect cell and three of the defect's structures in HSE06, on the same lattice. The perfect cell's atoms moved by up to 0.02 Å, which gained 0.09 eV, and the defect's structures were given the same moves beforehand. The valence-band top and the gap of 4.20 eV are HSE06's by our DFT code for the crystal's own cell, whose atoms were relaxed likewise, but on a k-mesh and with its symmetry kept. That widened the gap by 0.03 eV.", "The study in r²SCAN has these doubts. No charge more positive than −1 was calculated. The defect may rearrange again to take more carriers, so which of those are stable isn't known. The hybrid started only from its structures, so a level beside a charge of 0 isn't settled here either.", "At each structure's end our DFT code searched for a lower electronic state, with the net spin free. The atoms were held in that search, so it can miss a state that is lower only once they have moved. For the states that count it found none more than 0.03 eV lower.", "With r²SCAN, VASP also relaxed the states that are stable or nearly so in a larger supercell, of 96 atoms whose images lie 12.4 Å apart, and corrected them likewise. That changed their energies by −0.01 eV at −1, +0.15 eV at −2 and +0.49 eV at −3. HSE06 wasn't run in that cell, and its energies at those charges are given the same changes. A still larger cell might move a level by up to as much again, either way. Any other charge takes the change of the nearest one that was repeated.", "As the Fermi level rises through the gap, the defect's charge seems to go from 0 to −1, then −3. (0/−1) isn't settled: at a charge of 0, its hole might trap itself in so polar a crystal, and no distortion that would trap it was calculated. (−1/−3) lies 3.67 eV above the valence-band top and 0.53 eV below the conduction-band bottom. It takes more than one electron at once (negative U), and there the charge −2 lies 0.46 eV higher. It isn't known whether the defect can turn positive.", "Counting from the valence-band top, the study from r²SCAN's energies, in HSE06's gap of 4.17 eV on r²SCAN's structure, has (0/−1) not settled; (−1/−3) at 3.76 eV. Not all of that study's levels are settled.", "At a charge of −3, it has 4 O at 1.80 to 1.85 Å, where Te had 4 O at 1.87 to 2.12 Å, and lies 0.5 Å off the site, and one O atom has moved 1.5 Å towards the defect's site. At a charge of −1, it has 4 O at 1.81 to 1.92 Å, where Te had 4 O at 1.87 to 2.12 Å, and lies 0.5 Å off the site.", "The defect's own relaxation in HSE06 gained 0.02 eV at −1, 0.02 eV at −2 and 0.04 eV at −3.", "The following capture's numbers are only for information, and aren't settled, since one of its two states isn't counted as stable. At a charge of −3 the defect can capture a hole from the valence-band top, which frees 3.21 eV. The atoms then move, by 16.1 amu^½ Å in mass-weighted distance, and give 1.07 eV to phonons, so the emission peaks at 2.14 eV. That relaxation includes its change of +0.15 eV from the first supercell to the larger one in r²SCAN, since that cell changed the two charges' energies unequally. Of the first supercell's 0.92 eV, 0.25 eV is the correction for the cell's size, mostly for the ions' polarisation beyond it. The motion and its forces are only those within the cell. By the forces that set off that motion, the phonons' mean energy is 49 meV, and so the Huang–Rhys factor is 22. That makes the band 0.54 eV wide at half its height in the cold, and 0.63 eV at 300 K. The two states' parabolas cross 1.1 eV up, which is the classical barrier to capture without light. Any error in HSE06's gap passes into these energies. This capture is at the level (−2/−3), 3.21 eV above the valence-band top and 0.99 eV below the conduction-band bottom. That isn't among the levels above, since the state at a charge of −2 misses being stable by 0.46 eV where it comes nearest. In that state, with one unpaired electron and 54% of the atoms' spin on one Ga, it has 4 O at 1.90 to 2.10 Å, where Te had 4 O at 1.87 to 2.12 Å.", "In the study in r²SCAN, the last electron at a charge of −3 is bound hardly more deeply, if at all, than one that traps itself in the perfect crystal, which gains 0.48 eV with its self-interaction avoided. So it may belong or pass to the host, and that charge may not be stable. HSE06 often makes so wide a gap too narrow, by a few tenths of an eV or, in the widest, by over 2 eV, so levels may lie further from one edge or both than is given, and one just inside the true gap may be missed."], "on DD-RSH-CAM": ["Our DFT code then relaxed the perfect cell and three of the defect's structures in DD-RSH-CAM, on the same lattice. The perfect cell's atoms moved by up to 0.05 Å, which gained 0.74 eV, and the defect's structures were given the same moves beforehand. The valence-band top and the gap of 4.97 eV are DD-RSH-CAM's by our DFT code for the crystal's own cell, whose atoms were relaxed likewise, but on a k-mesh and with its symmetry kept. That widened the gap by 0.08 eV. DD-RSH-CAM's share of exact exchange falls from 100% at short range to 20% at long range, which is the inverse of the crystal's electronic permittivity, and is half way between at 0.4 Å.", "The study in r²SCAN has these doubts. No charge more positive than −1 was calculated. The defect may rearrange again to take more carriers, so which of those are stable isn't known. The hybrid started only from its structures, so a level beside a charge of 0 isn't settled here either.", "At each structure's end our DFT code searched for a lower electronic state, with the net spin free. The atoms were held in that search, so it can miss a state that is lower only once they have moved. For the states that count it found none more than 0.03 eV lower.", "With r²SCAN, VASP also relaxed the states that are stable or nearly so in a larger supercell, of 96 atoms whose images lie 12.4 Å apart, and corrected them likewise. That changed their energies by −0.01 eV at −1, +0.15 eV at −2 and +0.49 eV at −3. DD-RSH-CAM wasn't run in that cell, and its energies at those charges are given the same changes. A still larger cell might move a level by up to as much again, either way. Any other charge takes the change of the nearest one that was repeated.", "As the Fermi level rises through the gap, the defect's charge seems to go from 0 to −1, then −3. (0/−1) isn't settled: at a charge of 0, its hole might trap itself in so polar a crystal, and no distortion that would trap it was calculated. (−1/−3) lies 4.05 eV above the valence-band top and 0.92 eV below the conduction-band bottom. It takes more than one electron at once (negative U), and there the charge −2 lies 0.61 eV higher. It isn't known whether the defect can turn positive.", "Counting from the valence-band top, the study from r²SCAN's energies, in HSE06's gap of 4.2 eV, has (0/−1) not settled; (−1/−3) at 3.76 eV. That puts (−1/−3) 0.40 eV below HSE06's conduction-band bottom. Not all of that study's levels are settled.", "At a charge of −3, it has 4 O at 1.79 to 1.83 Å, where Te had 4 O at 1.85 to 2.10 Å, and lies 0.6 Å off the site, and one O atom has moved 1.6 Å towards the defect's site. At a charge of −1, it has 4 O at 1.80 to 1.89 Å, where Te had 4 O at 1.85 to 2.10 Å, and lies 0.5 Å off the site.", "The defect's own relaxation in DD-RSH-CAM gained 0.05 eV at −1, 0.04 eV at −2 and 0.12 eV at −3.", "In the study in r²SCAN, the last electron at a charge of −3 is bound hardly more deeply, if at all, than one that traps itself in the perfect crystal, which gains 0.48 eV with its self-interaction avoided. So it may belong or pass to the host, and that charge may not be stable. In our tests on oxides of Zn, Cd or main-group metals, DD-RSH-CAM's gap was usually wider than the measured one, in nine of them by 0.7 eV on average. So this gap may be too wide, and levels may lie nearer one edge or both than is given."]}, "run_times": ["HSE06 single point, with a search for lower states, in our DFT code, 2 runs (48 atoms): 219 to 451 s each on 8 vCPUs (Intel Xeon).", "HSE06 relaxation, with a search for lower states, in our DFT code, 4 runs (48 atoms): 309 to 602 s each on 8 vCPUs (Intel Xeon).", "HSE06 band edges of the host in our DFT code (12 atoms): 13 s on 16 vCPUs (AMD EPYC).", "HSE06 relaxation of the host's own cell in our DFT code (12 atoms): 64 s on 8 vCPUs (Intel Xeon).", "HSE06 band edges of the host in our DFT code (12 atoms): 73 s on 8 vCPUs (Intel Xeon).", "DD-RSH-CAM single point, with a search for lower states, in our DFT code (48 atoms): 229 s on 8 vCPUs (AMD EPYC).", "DD-RSH-CAM relaxation, with a search for lower states, in our DFT code, 5 runs (48 atoms): 530 to 1,193 s each on 8 vCPUs (Intel Xeon).", "DD-RSH-CAM band edges of the host in our DFT code (12 atoms): 32 s on 16 vCPUs (AMD EPYC).", "DD-RSH-CAM relaxation of the host's own cell in our DFT code (12 atoms): 380 s on 8 vCPUs (Intel Xeon).", "DD-RSH-CAM band edges of the host in our DFT code (12 atoms): 66 s on 8 vCPUs (AMD EPYC).", "HSE06 single point of a reference in our DFT code, 2 runs (3 to 4 atoms): 37 to 43 s each on 8 vCPUs (AMD EPYC).", "r²SCAN single point, with a search for lower states, in our DFT code, 3 runs (48 atoms): 37 to 85 s each on 8 vCPUs (Intel Xeon).", "r²SCAN single point of a reference in our DFT code, 2 runs (3 to 4 atoms): 4 to 10 s each on 8 vCPUs (AMD EPYC)."]}